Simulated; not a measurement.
{"formula": "Na2OsO4", "space_group": "P-62m", "property": "surface energy and band edges", "of": {"face": "(1 1 -2 0)", "terminations": ["Na3O2, with O at 0.40 Å beneath it as cut", "2 Na, with 2 O at 0.22 Å beneath it as cut"]}, "method": {"name": "r²SCAN on a slab, with HSE06 for the band edges that are marked so", "program": "dft", "known_error": "In our tests on ten faces, ionisation energies were on average 0.4 eV off in HSE06 and 0.8 in r²SCAN, and up to 1.1 and 1.7 too low (MgO), and seven faces' affinities 0.3 and 0.4 eV off on average, and up to 0.9 and 1.2; the surface energy is untested."}, "notes": ["The band edges are the crystal's own, and leave out the face's states in the gap, which either side may hold.", "The cut breaks 28.9 Na–O (2.26 to 2.77 Å) bonds per nm², for the two new faces together.", "The slab's two sides differ, so its energy and stress are their means, and any pair of numbers is in the order of the terminations.", "The slab is bare and stoichiometric. A learned potential (PET-OMat) chose its cut and starting positions, from which r²SCAN relaxed it, with its middle held. A reconstruction may have been missed.", "The values leave out spin–orbit coupling.", "The remaining notes are on the crystal's structure and ground state.", "A real form can lie above another if it is made at high pressure or temperature. DFT can also misrank two forms, as r²SCAN puts rutile above anatase, and hcp Co above bcc."], "caution": "The crystal's structure or ground state is in some doubt; see the notes after the results.", "values": {"mean_surface_energy_J_per_m2": 0.51, "ionisation_energy_eV": [3.91, 3.48], "electron_affinity_eV": [3.4, 2.96], "ionisation_energy_hse06_eV": [4.88, 4.42], "electron_affinity_hse06_eV": [3.1, 2.65], "empty_surface_states_below_conduction_bottom_eV": 0.21, "mean_tensile_surface_stress_averaged_over_directions_N_per_m": 0.1, "outer_atoms_move_out_from_slab_middle_A": [{"O": -0.01, "Na": {"least": -0.38, "greatest": -0.08}}, {"Na": -0.28}]}, "structure": {"cell": {"a": 9.495, "c": 3.159}, "sites": [["Na", "1a", 0, 0, 0], ["Na", "2d", "1/3", "2/3", 0.5], ["Na", "3g", 0.3049, 0, 0.5], ["Os", "3f", 0.6703, 0, 0], ["O", "3g", 0.5425, 0, 0.5], ["O", "3g", 0.8064, 0, 0.5], ["O", "6j", 0.2159, 0.4325, 0]], "relaxed_in": "r²SCAN", "starting_structure": "a calculated one from the Materials Project", "slab": {"atoms": 105, "thickness_A": 23.7, "surface_cell": {"a": 3.16, "b": 16.45, "gamma": 90.0}}}, "ground_state": {"method": "r²SCAN", "program": "dft", "energy_above_hull_meV_per_atom": 10, "magnetic_order": "none"}, "notes_on_the_results": {"notes": ["The band edges in HSE06 rest on its gap for the crystal, of 1.77 eV. In our tests on eight semiconductors of Ru or Ir, HSE06's gaps were 0.3 eV wider than measured on average, and r²SCAN's were the nearer in six.", "The remaining notes are on the crystal's structure and ground state.", "The crystal lies 10 meV per atom above another structure of this formula, one built by analogy with a form of Na₂UO₄, in space group Pba2.", "At its size, the gap in r²SCAN is typically 20 to 40% too narrow, by our tests, and can be under half the real one."]}, "run_times": {"this_property": ["The learned potential PET-OMat, first guess at the structure, which DFT may not use (21 atoms): 10 s on 4 vCPUs (AMD EPYC).", "The learned potential PET-OMat, screening and relaxations of candidate slabs, 3 runs (at most 128 atoms): from 2.0 min (1 face) to 7.9 min (9 faces) on 16 vCPUs (AMD EPYC), summing to 16 min.", "r²SCAN relaxation in a fixed cell, 7 runs (cell with vacuum): from 37 s (63 atoms, 21 k-points, 5 steps) to 11 min (126 atoms, 24 k-points, 6 steps) on 16 vCPUs (Intel Xeon), summing to 21 min.", "r²SCAN single point, 13 runs: from 20 s (21 atoms, 1,134 k-points) to 9.8 min (126 atoms, 54 k-points, cell with vacuum) on 16 vCPUs, summing to 41 min.", "r²SCAN single point, 5 runs: from 38 s (42 atoms, 12 k-points, cell with vacuum) to 77 s (21 atoms, 198 k-points) on 4 vCPUs (Intel Xeon), summing to 4.5 min.", "r²SCAN single point with band energies, 3 runs (cell with vacuum): from 82 s (63 atoms, 27 k-points, bands at 23 k-points) to 11 min (126 atoms, 54 k-points, bands at 16 k-points) on 16 vCPUs (Intel Xeon), summing to 16 min.", "r²SCAN single point with band energies (21 atoms, 81 k-points, bands at 1 k-point): 23 s on 4 vCPUs (Intel Xeon).", "HSE06 single point with band energies (21 atoms, 81 k-points, bands at 2 k-points): 35 s on 16 vCPUs (AMD EPYC).", "HSE06 single point, 3 runs (cell with vacuum): from 51 s (42 atoms, 12 k-points) to 5.8 min (84 atoms, 7 k-points) on 16 vCPUs, summing to 7.6 min.", "Together these used 27 vCPU-hours.", "These runs were for 3 cuts of its faces together."]}}